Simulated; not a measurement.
{"formula": "Ca2GeS4", "space_group": "Ama2", "property": "lattice thermal conductivity", "of": {"temperature_K": 300}, "method": {"name": "harmonic phonons by finite displacements in r²SCAN", "program": "Our DFT code for the forces and phonopy 4.13 for the interpolation, with our own scripts for the force constants and sums", "known_error": "In our tests of r²SCAN, 11 of 136 crystals with a measured structure had an imaginary mode, and in 7 crystals whose lowest mode was at 20i to 73i cm⁻¹, VASP's lay within 9 cm⁻¹ of it."}, "notes": ["Wavevectors q are in the reciprocal axes of the conventional cell. After ≡ comes the shortest equivalent one.", "The remaining notes are on the crystal's structure and ground state.", "The gap in r²SCAN is typically 20 to 30% too narrow, by our tests."], "caution": "Some of these results are doubtful; see the notes after them.", "structure": {"cell": {"a": 9.551, "b": 9.92, "c": 6.875}, "sites": [["Ca", "4a", 0, 0, 0], ["Ca", "4b", 0.25, 0.1893, 0.4501], ["Ge", "4b", 0.25, 0.2717, 0.9642], ["S", "4b", 0.25, 0.0736, 0.809], ["S", "4b", 0.25, 0.4321, 0.7389], ["S", "8c", 0.0621, 0.2716, 0.152]], "relaxed_in": "r²SCAN", "starting_structure": "a calculated one from the Open Quantum Materials Database"}, "values": {"conductivity_W_per_m_K": null}, "ground_state": {"method": "r²SCAN", "program": "our DFT code", "energy_above_hull_meV_per_atom": 40, "magnetic_order": "none"}, "notes_on_the_results": {"notes": ["No conductivity was calculated, since the Boltzmann equation needs every phonon to be real.", "There are imaginary modes at 1 of the 6 wavevectors that were calculated. The lowest calculated mode is 38i cm⁻¹ at the zone-boundary point q = (0, 0, 1) ≡ (0, 1, 0). It has 67% of its kinetic energy on Ca and 33% on S. Ca moves furthest. So the crystal would distort at 0 K, unless zero-point motion prevents it. Heat can make such a structure stable, which harmonic phonons can't show.", "The remaining notes are on the crystal's structure and ground state.", "The crystal lies 40 meV per atom above another structure of this formula, one from the Materials Project in space group Pnma."]}, "run_times": {"this_property": ["Our DFT code, r²SCAN single point, 27 runs (14 atoms, 64 k-points): 19 to 35 s each on 4 vCPUs, summing to 11 min.", "Our DFT code, r²SCAN single point, 81 runs (28 atoms, 32 k-points): 11 to 26 s each on 16 vCPUs, summing to 21 min.", "Our DFT code, r²SCAN DFPT permittivity and Born charges with their ground state (14 atoms, 48 k-points, further k-points of its own for the field's response): 29 s on 16 vCPUs (Intel Xeon).", "phonopy, phonon spectrum and thermal properties from given force constants (14 atoms): 2 s on 4 vCPUs (AMD EPYC).", "phonopy, phonon density of states from given force constants (14 atoms): 1 s on 4 vCPUs (AMD EPYC).", "Together these used 6.5 vCPU-hours."]}}